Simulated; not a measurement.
{"formula": "ZnAuO2", "space_group": "R-3m", "property": "magnetic ground state among collinear orders", "method": {"name": "r²SCAN", "program": "dft", "known_error": "On oxides and halides that come out as metals without a U in our tests, it told rightly whether a magnet has a net moment or is an antiferromagnet in 25 of 44, and gave moments to 32 of 38 that have no magnetic order. Its competing phases and elements may have used any of our builds. Put on one zero, their energies agreed within 0.13 meV per atom in nine of ten, but about one magnetic run in fifty ended in another state."}, "notes": ["The values leave out spin–orbit coupling."], "values": {"magnetic_order": "none", "kind_of_order_is_decided_in_this_method": true, "net_moment_μB_per_formula_unit": 0.0}, "structure": {"cell": {"a": 3.035, "c": 18.253}, "sites": [["Zn", "3a", 0, 0, 0], ["Au", "3b", 0, 0, 0.5], ["O", "6c", 0, 0, 0.3917]], "relaxed_in": "r²SCAN", "starting_structure": "a calculated one from the Alexandria database"}, "ground_state": {"method": "r²SCAN", "program": "dft", "energy_above_hull_meV_per_atom": 95}, "notes_on_the_results": {"notes": ["Another structure of this formula, one built by analogy with a form of CdAuO₂, in space group P-1, lies 9 meV per atom below the crystal.", "Weak moments appear on a coarse mesh of k-points, but not on the finest."]}}